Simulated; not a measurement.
{"formula": "Rb2Al2O(AsO4)2", "space_group": "P-1", "property": "band gap", "method": {"name": "HSE06, without phonons or spin–orbit coupling, but for the values that name the coupling", "program": "dft", "known_error": "In our tests on crystals other than halides to which it gave 4 to 6 eV, HSE06 missed 14 measured band gaps by 0.4 eV on average, nearly always too narrow, and 28 edges of absorption by as much, either way."}, "notes": ["Coordinates of k are in the reciprocal axes of the conventional cell."], "caution": "The crystal's structure or ground state is in some doubt; see the notes after the results.", "structure": {"cell": {"a": 4.954, "b": 7.191, "c": 7.826, "alpha": 96.04, "beta": 107.45, "gamma": 108.18}, "sites": [["Rb", "2i", 0.2059, 0.8093, 0.6567], ["Al", "2i", 0.174, 0.2344, 0.9774], ["As", "2i", 0.3761, 0.6558, 0.2365], ["O", "1a", 0, 0, 0], ["O", "2i", 0.0313, 0.6775, 0.2008], ["O", "2i", 0.3023, 0.4048, 0.1913], ["O", "2i", 0.3919, 0.2261, 0.5549], ["O", "2i", 0.496, 0.7564, 0.0722]], "relaxed_in": "r²SCAN", "starting_structure": "a calculated one from the Open Quantum Materials Database"}, "values": {"band_gap_eV": 5.81, "gap_type": "indirect", "valence_top_at": "zone-boundary point k = (−0.5, 0.5, 0.5)", "conduction_bottom_at": "Γ", "least_direct_gap_eV": 5.86, "least_direct_gap_at": "Γ", "band_gap_with_spin_orbit_eV": 5.82}, "ground_state": {"method": "r²SCAN", "program": "dft", "energy_above_hull_meV_per_atom": 21, "band_gap_eV": 4.65, "magnetic_order": "none"}, "notes_on_the_results": {"notes": ["The gap with spin–orbit coupling is HSE06's, plus the 0.01 eV that the coupling adds to the gap in r²SCAN on this structure.", "The remaining notes are on the crystal's structure and ground state.", "The crystal lies 21 meV per atom above another structure of this formula, one built by analogy with a form of Rb₂Cr₂As₂O₉, in space group Pnma."]}, "run_times": {"this_property": ["HSE06 single point with band energies (15 atoms, 24 k-points, bands at 5 k-points): 10 s on 16 vCPUs (AMD EPYC).", "r²SCAN+SOC single point with band energies (15 atoms, 45 k-points, with a search for the band edges over many further k-points): 9 s on 16 vCPUs (AMD EPYC).", "Together these used 5.1 vCPU-minutes.", "Of these, the runs added for a study of the band edges with spin–orbit coupling (methods run: r²SCAN+SOC) used 2.4 vCPU-minutes.", "A calculation may also rest on runs that weren't added for it."]}}